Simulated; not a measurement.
{"formula": "LiTlHgF6", "space_group": "P-31c", "property": "spin–orbit splittings at the band edges", "method": {"name": "r²SCAN with spin–orbit coupling", "program": "dft", "known_error": "In our tests on 11 semiconductors with no atom heavier than tellurium, r²SCAN's split-off energies were typically 5% under the measured ones (in Carrier and Wei, arXiv:cond-mat/0403409), while its gaps are usually too narrow, and its spin splittings have had only one test against measurement (Sakano et al., arXiv:1205.3005)."}, "notes": ["The bands, and so the gap, were made self-consistent with spin–orbit coupling, with no atom moved.", "The crystal has an inversion, which with time reversal keeps every level twofold, so no band's spins are split.", "The remaining notes are on the crystal's structure and ground state.", "The gap of a halide in r²SCAN is typically 25 to 35% too narrow, by our tests.", "With spin–orbit coupling a gap in r²SCAN is usually too narrow, so it needn't be nearer the real one than the gap without."], "structure": {"cell": {"a": 5.463, "c": 9.67}, "sites": [["Li", "2c", "1/3", "2/3", 0.25], ["Tl", "2d", "2/3", "1/3", 0.25], ["Hg", "2b", 0, 0, 0], ["F", "12i", 0.0204, 0.3601, 0.1345]], "relaxed_in": "r²SCAN", "starting_structure": "a calculated one from the Alexandria database"}, "values": {"r²SCAN_gap_without_the_coupling_eV": 2.21, "r²SCAN_gap_with_the_coupling_eV": 2.1, "valence_top_at": "Γ", "conduction_bottom_at": "Γ", "valence_spin_splitting_meV": 0, "valence_spin_splitting_coefficient_α_eV_Å": 0, "conduction_spin_splitting_meV": 0, "conduction_spin_splitting_coefficient_α_eV_Å": 0}, "ground_state": {"method": "r²SCAN", "program": "dft", "energy_above_hull_meV_per_atom": 48, "magnetic_order": "none"}, "notes_on_the_results": {"notes": ["Without the coupling, neither edge is a threefold level that lies clear of the other bands, so no split-off energy is given."]}, "run_times": {"this_property": ["r²SCAN+SOC single point with band energies (18 atoms, 48 k-points, with a search for the band edges over many further k-points): 7 s on 16 vCPUs (AMD EPYC)."]}}